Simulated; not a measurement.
{"formula": "HfTiW14", "space_group": "Cmmm", "property": "plasma frequency and Fermi velocity", "method": {"name": "r²SCAN", "program": "The DFT code and BoltzTraP2 26.3.1", "known_error": "In our tests on 28 metals, its plasma frequencies missed the measured ones by 13% in the median and were mostly too high, most of all in the magnets Fe and FeSn, at 1.7 and 2.6 times the measured."}, "notes": ["The sums over the Fermi surface are at 300 K, without spin–orbit coupling. The plasma frequency is Drude's, unscreened. All electrons are taken to have one mean free path λ, which isn't calculated. Correlations that make electrons heavier are left out."], "caution": "Some of these results are doubtful; see the notes after them.", "structure": {"cell": {"a": 6.354, "b": 9.017, "c": 8.999}, "sites": [["Hf", "2a", 0, 0, 0], ["Ti", "2b", 0.5, 0, 0], ["W", "2c", 0.5, 0, 0.5], ["W", "2d", 0, 0, 0.5], ["W", "4e", 0.25, 0.25, 0], ["W", "4f", 0.25, 0.25, 0.5], ["W", "8n", 0, 0.2507, 0.25], ["W", "8o", 0.2521, 0, 0.2565]], "relaxed_in": "r²SCAN", "starting_structure": "a calculated one from the Alexandria database"}, "values": {"plasma_frequency_eV": 5.58, "rms_fermi_velocity_1e5_m_per_s": 7.14, "resistivity_times_mean_free_path_1e-16_ohm_m2": 12.3, "lowest_plasma_frequency_eV": 5.44, "highest_plasma_frequency_eV": 5.78, "resistivity_times_mean_free_path_along_best_axis_1e-16_ohm_m2": 11.6, "resistivity_times_mean_free_path_along_worst_axis_1e-16_ohm_m2": 12.8}, "ground_state": {"method": "r²SCAN", "program": "dft", "energy_above_hull_meV_per_atom": 61, "magnetic_order": "none"}, "notes_on_the_results": {"notes": ["The plasma frequency is 5.78 eV along a, 5.52 along c and 5.44 along b, with a root mean square of 5.58. On their own k-mesh, these sums have 0.38 states per eV and atom at the Fermi level.", "The resistivity times λ is 11.6 × 10⁻¹⁶ Ω m² along a, 12.6 along b and 12.8 along c, with a harmonic mean of 12.3.", "A check of the slopes at some points suggests that the interpolation makes the plasma frequency about 5% too low."]}, "run_times": {"this_property": ["r²SCAN single point with band energies, 40 runs (16 atoms, 180 k-points): from 26 s (bands at 320 k-points) to 2.4 min (bands at 810 k-points) on 16 vCPUs, summing to 47 min.", "BoltzTraP2, band interpolation and Boltzmann transport, 5 runs (16 atoms): from 5 s (13 bands, 60 irreducible k-points) to 46 s (14 bands, 2,445 irreducible k-points) on 4 vCPUs (AMD EPYC), summing to 85 s.", "BoltzTraP2, band interpolation and Boltzmann transport, 2 runs (16 atoms, 14 bands): 3.0 min (6,743 irreducible k-points) and 15 min (14,580 irreducible k-points) on 32 vCPUs.", "Together these used 22 vCPU-hours."]}}